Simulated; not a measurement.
{"formula": "Ag4(SeO4)I2", "space_group": "Pna2_1", "property": "relaxed structure and formation energy", "method": {"name": "r²SCAN", "program": "dft", "known_error": "On oxides and halides in our tests, it missed measured formation enthalpies by 0.07 eV per atom and volumes by 1% on average. Its competing phases and elements may have used any of our builds. Put on one zero, their energies agreed within 0.13 meV per atom in nine of ten, but about one magnetic run in fifty ended in another state."}, "notes": ["The values with spin–orbit coupling rest on a further run, with no atom moved. All the others leave it out.", "The hull is built from a list of measured and predicted phases of these elements, in the same method. Most of those were relaxed by a learned potential and then loosely by DFT, which in a few left the potential's cell as it was.", "In our tests the cohesive energies of 22 transition metals missed by 0.4 eV per atom on average, and a compound carries its elements' errors in proportion.", "A label such as Ag1 counts that element's sites, in the structure's order.", "The formation energy is relative to fcc Ag, trigonal Se, solid I₂ and O₂ molecules.", "Our list of phases has no other structure of this formula, so none was compared.", "r²SCAN puts Cu's and Ag's filled d levels too high, so such a compound's gap is typically 0.8 to 1.5 eV too narrow, and can close."], "values": {"formation_energy_eV_per_atom": -0.451, "energy_above_hull_meV_per_atom": 6, "cohesive_energy_eV_per_atom": 2.99, "band_gap_eV": 1.27, "gap_is_direct": false, "least_direct_gap_eV": 1.3, "density_g_per_cm3": 6.25, "volume_Å3_per_atom": 20.01, "magnetic_order": "none", "formation_energy_with_spin_orbit_eV_per_atom": -0.443, "band_gap_with_spin_orbit_eV": 1.24, "least_direct_gap_with_spin_orbit_eV": 1.26, "dimensions_of_bonding": 3, "is_polar": true, "nearest_neighbours_Å": {"Se–O": 1.65, "Ag–O": 2.33, "Ag–I": 2.87}, "neighbours": {"Ag1": "2 O at 2.42 and 2.44 Å (161° apart), 4 I at 2.97 to 3.50 Å and 1 Ag at 3.03 Å [AgO₂I₄ octahedron, uneven bonds, angles 71 to 114°]", "Ag2": "3 O (1 at 2.41, 1 at 2.42 and 1 at 2.89 Å, the nearest two 161° apart) and 3 I (1 at 2.91, 1 at 3.06 and 1 at 3.09 Å)", "Ag3": "3 O (1 at 2.33, 1 at 2.35 and 1 at 2.45 Å), 3 I (1 at 2.92, 1 at 3.33 and 1 at 3.38 Å) and 1 Ag at 3.21 Å [AgO₃I₃ octahedron, uneven bonds, angles 73 to 106°]", "Ag4": "2 O at 2.50 and 2.73 Å, 3 I (2 at 2.87 and 1 at 2.88 Å) and 2 Ag at 3.03 and 3.21 Å [AgO₂I₃ trigonal bipyramid]", "Se": "4 O (3 at 1.65 and 1 at 1.69 Å) [SeO₄ tetrahedron, angles 106 to 113°]", "I1": "7 Ag at 2.87 to 3.38 Å", "I2": "6 Ag (5 at 2.87 to 3.09 and 1 at 3.50 Å)", "O1": "1 Se at 1.65 Å and 3 Ag (1 at 2.35, 1 at 2.73 and 1 at 2.89 Å)", "O2 and O3": "1 Se at 1.65 Å and 2 Ag at 2.33 to 2.50 Å", "O4": "1 Se at 1.69 Å and 3 Ag (1 at 2.41, 1 at 2.42 and 1 at 2.44 Å)"}, "shortest_distances_of_other_pairs_Å": {"Ag–Se": 3.28}, "lowest_mixture_of_other_formulas": [{"formula": "Ag2SeO4", "space_group": "Fddd", "share_of_atoms": 0.636, "formation_energy_eV_per_atom": -0.54, "structure_is_from": "the Materials Project"}, {"formula": "AgI", "space_group": "P6_3mc", "share_of_atoms": 0.364, "formation_energy_eV_per_atom": -0.311, "structure_is_from": "the Materials Project"}], "energy_above_that_mixture_meV_per_atom": 6}, "measured": ["Measured at an unlisted temperature: a = 9.351 Å, b = 13.155 Å and c = 7.087 Å (Pitzschke et al., Zeitschrift für anorganische und allgemeine Chemie 634, 1071, 2008; COD 1509876). The relaxed volume is 1.0% larger. In the measured cell, the relaxed fractional coordinates put every atom within 0.22 Å of its measured place.", "Measured: volume 19.81 Å³/atom (diffraction)."], "structure": {"cell": {"a": 9.398, "b": 13.025, "c": 7.193}, "sites": [["Ag", "4a", 0.0277, 0.0227, 0], ["Ag", "4a", 0.034, 0.7609, 0.1854], ["Ag", "4a", 0.1193, 0.4114, 0.2564], ["Ag", "4a", 0.231, 0.1938, 0.1043], ["Se", "4a", 0.1856, 0.4307, 0.7583], ["I", "4a", 0.0474, 0.8139, 0.7714], ["I", "4a", 0.2402, 0.111, 0.7348], ["O", "4a", 0.1254, 0.3663, 0.9396], ["O", "4a", 0.1268, 0.3697, 0.5716], ["O", "4a", 0.1362, 0.5518, 0.7598], ["O", "4a", 0.1351, 0.9268, 0.2553]], "relaxed_in": "r²SCAN", "before_relaxation": {"source": "a measured one from the Crystallography Open Database", "space_group": "Pna2_1", "cell": {"a": 9.351, "b": 13.155, "c": 7.087}, "sites": [["Ag", "4a", 0.0124, 0.0101, 0], ["Ag", "4a", 0.0396, 0.7595, 0.1919], ["Ag", "4a", 0.1208, 0.4194, 0.2554], ["Ag", "4a", 0.2426, 0.1897, 0.1019], ["Se", "4a", 0.183, 0.428, 0.7554], ["I", "4a", 0.0413, 0.8127, 0.7606], ["I", "4a", 0.2345, 0.112, 0.7281], ["O", "4a", 0.1241, 0.367, 0.9335], ["O", "4a", 0.1311, 0.3711, 0.5703], ["O", "4a", 0.1331, 0.5461, 0.7563], ["O", "4a", 0.1432, 0.924, 0.2586]]}}, "notes_on_the_results": {"notes": ["DFT reaches this structure both by itself and after a learned potential has taken the relaxation's first steps. No distortion of lower symmetry was looked for, except any that an order of spins or orbitals brings, so the crystal may be unstable against one.", "Through its 3 to 4 I and 2 to 3 O, each Ag shares faces with 1 to 3 Ag, edges with 3 to 4 Ag and 0 to 1 Se, and corners with 9 to 12 Ag (Ag–I/O–Ag 83 to 150°) and 1 to 3 Se. Through its 4 O, Se shares an edge with 1 Ag, and corners with 8 Ag.", "The relaxed crystal is itself among the listed phases, one from the Materials Project, and the Materials Project or the COD lists a sample in its space group.", "No lower state came from starting with parallel or opposed spins.", "The band gap is indirect, from the zone-boundary point k = (0.5, 0.5, 0.5) to Γ. The least direct gap lies at Γ. Here k is in the reciprocal axes of the conventional cell."]}, "run_times": {"relaxation_and_ground_state": ["The learned potential PET-MAD, first guess at the structure, which DFT may not use (44 atoms): 29 s on 4 vCPUs (AMD EPYC).", "r²SCAN single point, 5 runs (44 atoms): from 33 s (8 k-points, spin-polarised, light settings) to 61 s (48 k-points) on 16 vCPUs (Intel Xeon), summing to 4.2 min.", "r²SCAN single point, 2 runs (44 atoms, 8 k-points): 51 s (light settings) and 69 s on 4 vCPUs (Intel Xeon).", "r²SCAN relaxation, 2 runs (44 atoms, 6 steps): 44 s (8 k-points) and 60 s (12 k-points) on 16 vCPUs (Intel Xeon).", "r²SCAN single point with band energies, 3 runs (44 atoms, 12 k-points): from 58 s (bands at 10 k-points) to 1.8 min (bands at 25 k-points) on 16 vCPUs (Intel Xeon), summing to 4.5 min.", "r²SCAN+SOC single point with band energies (44 atoms, 8 k-points, bands at 14 k-points): 3.5 min on 16 vCPUs (Intel Xeon).", "Together these used 3.9 vCPU-hours."]}}